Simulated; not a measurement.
{"formula": "Li2MnUCl8", "space_group": "P2/m", "property": "refractive index and optical absorption", "method": {"name": "r²SCAN+U+rVV10 by independent particles, moved to HSE06's gap, without excitons, local fields, phonons or spin–orbit coupling", "program": "dft", "known_error": "We have no test on magnets, and in our tests on 54 other crystals with direct gaps over 1.2 eV, it missed the refractive index measured below the gap by 3% on average."}, "notes": ["Spin–orbit coupling, which is left out, splits a partly filled f shell, and may change the gap and this spectrum markedly.", "The onsets share the error of HSE06's gap. We have no test on such magnets, and in our tests on four magnetic dioxides of actinides HSE06 missed the measured gap by 0.3 eV on average.", "The remaining notes are on the crystal's structure and ground state.", "A partly filled 5f shell has several states in r²SCAN, and a calculation can end in one that is up to 0.1 eV per atom above the lowest, with another gap and another ranking of the magnetic orders. In our tests against measurement, r²SCAN bound uranium's fluorides and chlorides too strongly, by 0.06 to 0.24 eV per atom, and most at its highest valences.", "The ground state's moments on uranium are the spins alone, without the orbital moments that spin–orbit coupling brings. The real moments on uranium, and their order, may be quite different, or they may vanish.", "r²SCAN puts the filled 5f levels of uranium too high and the empty ones too low, so the real gap may be much wider than r²SCAN's, as it was by 1.5 to 2 eV in our tests of three dioxides.", "With spin–orbit coupling a gap in r²SCAN+U+rVV10 is usually too narrow, so it needn't be nearer the real one than the gap without.", "r²SCAN+U+rVV10 can choose the wrong magnetic order, or give one to a crystal that really has none."], "caution": "The crystal's structure or ground state is in some doubt; see the notes after the results.", "values": {"refractive_index_at_long_wavelengths": 1.77, "electronic_permittivity": 3.14, "refractive_index_at_589_nm": 1.8, "refractive_index_at_589_nm_by_polarisation": {"at 35° from a": 1.77, "along b": 1.81, "at 38° from c": 1.82}, "birefringence_at_long_wavelengths": 0.053, "birefringence_at_589_nm": 0.058, "abbe_number": 37, "onset_of_direct_absorption_at_1_per_μm_eV": 3.16, "onset_above_band_gap_eV": 0.05, "onset_of_direct_absorption_at_10_per_μm_eV": 5.31, "direct_absorption_at_589_nm_per_μm": 0, "efficiency_of_an_ideal_solar_cell_0.5_μm_thick_by_direct_absorption_percent": 0.6}, "structure": {"cell": {"a": 5.942, "b": 7.686, "c": 6.176, "beta": 93.35}, "sites": [["Li", "2i", 0, 0.2189, 0], ["Mn", "1g", 0.5, 0, 0.5], ["U", "1h", 0.5, 0.5, 0.5], ["Cl", "2m", 0.2367, 0, 0.1799], ["Cl", "2n", 0.2225, 0.5, 0.161], ["Cl", "4o", 0.2644, 0.2468, 0.6693]], "relaxed_in": "r²SCAN+U+rVV10 (U = 1.7 eV on Mn)", "starting_structure": "a calculated one from the Alexandria database"}, "ground_state": {"method": "r²SCAN+U+rVV10", "program": "dft", "energy_above_hull_meV_per_atom": 49, "magnetic_order": "antiferromagnetic", "kind_of_order_is_decided_in_this_method": false}, "notes_on_the_results": {"notes": ["Every transition is moved up by 2.00 eV, which makes the least direct gap 3.11 eV, as in HSE06. That is also its band gap.", "The transition across r²SCAN+U+rVV10's least direct gap is forbidden or nearly so: its Kane energy 2|p|²/m is under 0.01 eV. No transition at that point up to 3.0 eV higher has a mean Kane energy of 1 eV.", "Some polarisation reaches 1 per μm at 3.11 eV, and each has done so by 4.44 eV. But they don't all reach it at once until 4.79 eV.", "Up to 10 eV, the mean ε₂, smoothed by 0.1 eV, has peaks of 1.4 at 5.8 eV and 3.1 at 9.0 eV.", "Sunlight (AM1.5G) offers 1.3 mA/cm² above the band gap of 3.11 eV, of which a film 500 nm thick on a mirror, with no reflection at its front, absorbs 0.2. With only the radiative loss of a perfect absorber with that gap, a film's efficiency would be 0.6%. That is as uncertain as the absorption near the edge.", "The shift exceeds the gap that it corrects, so the strength of the absorption near the edge is uncertain. Where that absorption is strong, the index is uncertain too, even at long wavelengths. In a magnet one shift for all transitions is crude, and those within an ion's own shell, which colour many such crystals, are missing. With uranium, spin–orbit coupling could lower the edge by anything from almost nothing to about 1.2 eV, and no value from this spectrum is corrected for that. If p, d or f levels of uranium form a band edge, spin–orbit coupling mixes them, which can brighten a weak or forbidden transition, though not one that parity forbids, and can shrink the spread between polarisations. r²SCAN+U+rVV10 misplaces the f levels of uranium, so the transitions from or to them are unreliable.", "The remaining notes are on the crystal's structure and ground state.", "The magnetic order is undecided, since the lowest states are too close to rank with confidence."]}, "run_times": {"this_property": ["HSE06 single point with band energies, 2 runs (24 atoms, 18 k-points, bands at 6 k-points, spin-polarised): 9.2 to 20 min each on 32 vCPUs (Intel Xeon).", "PBEsol+U single point, 2 runs (24 atoms, 4 k-points, spin-polarised): 15 s to 2.7 min each on 4 vCPUs (Intel Xeon).", "PBEsol+U search for the lowest filling of the orbitals (24 atoms, 4 k-points, spin-polarised, light settings): 77 s on 4 vCPUs (Intel Xeon).", "r²SCAN+U+rVV10 single point with independent-particle optics, 2 runs (24 atoms, 72 k-points, spin-polarised): 1.9 min (1 k-point for the optics, 69 empty bands) and 94 min (138 empty bands, k·p interpolation between the k-points) on 16 vCPUs (Intel Xeon).", "Together these used 42 vCPU-hours."]}}